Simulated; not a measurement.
{"series": "Core levels after adsorption of GaEt3 on hydroxylated HfO₂", "what_changes": "its form and face", "about": "These values are gathered from the members' own records, and the series may have further members that aren't given here. A pair of members is compared in the methods that have both. The methods disagree on it if two put it in opposite orders, each by more than any stated margin, and it's otherwise too close to tell if one is within that margin. Signs are counted likewise. A percentage is null where the mean size is within the margin. Agreement between methods doesn't show that they're right.", "quantities": [{"quantity": "Ga 2p3/2 binding energy from the clean face's vacuum level, in eV", "methods_and_checks": ["Plane-wave PAW DFT in VASP 6.6.1, as the difference of total energies with and without a core hole, corrected on a surface for the hole's periodic images. Each functional takes the same structure, which r²SCAN+rVV10 in our DFT code relaxed, mostly from a learned potential's proposal. Each element's binding energies are tied to one measured line, so the functionals' agreement on their size shows little, and it's their changes between members that test them. The runs have a frozen core, and on our test molecules r²SCAN's 2p shifts of Al, Si, P and S were on average 6 to 7% larger than all-electron PySCF's, by up to 0.6 eV, and some metals' were off by as large a share or more. A small shift whose initial- and final-state parts nearly cancel can be off by a larger one. A member with unlike atoms of an element gives the sort that its note names. Unless the quantity names an element, that atom can be of another element from one member to the next, as the one that binds comes first. Outside metals each face has its own zero, its vacuum level, so a change of binding energy between faces includes that of their potentials, and spectra wouldn't show it as it stands. Members can differ in their site and coverage, and their own records have the known errors."], "members": [{"member": "hydroxylated monoclinic HfO₂(-111), with 2.3 terminal OH and 2.3 bridging OH per nm²", "note": "2p3/2 of Ga in GaEt3, bonded to 3 C, and to O of the surface; its sort is unchecked against measurements", "r²SCAN": 1120.97, "HSE06": 1120.97, "PBEsol": 1120.84}, {"member": "amorphous HfO₂ with 6.7 OH per nm²", "note": "2p3/2 of Ga in GaEt3, bonded to 3 C, and to O of the surface; its sort is unchecked against measurements", "r²SCAN": 1120.29, "HSE06": 1120.3, "PBEsol": 1120.17}], "agreement": {"margin": 0.1, "all methods": {"on_each_member's_sign": {"agree": 2, "disagree": 0}, "on_each_pair's_order": {"agree": 1, "disagree": 0}}, "HSE06 against r²SCAN": {"on_each_member's_sign": {"agree": 2, "disagree": 0}, "on_each_pair's_order": {"agree": 1, "disagree": 0}, "mean_difference": 0.005, "mean_absolute_difference_as_percent_of_the_mean_size": 0.0, "mean_absolute_difference_in_changes_between_members_as_percent_of_their_mean_size": 1.5}, "PBEsol against r²SCAN": {"on_each_member's_sign": {"agree": 2, "disagree": 0}, "on_each_pair's_order": {"agree": 1, "disagree": 0}, "mean_difference": -0.125, "mean_absolute_difference_as_percent_of_the_mean_size": 0.0, "mean_absolute_difference_in_changes_between_members_as_percent_of_their_mean_size": 1.5}}}, {"quantity": "shift from free GaEt3's Ga bonded to 3 C, in eV", "methods_and_checks": ["Plane-wave PAW DFT in VASP 6.6.1, as the difference of total energies with and without a core hole, corrected on a surface for the hole's periodic images. Each functional takes the same structure, which r²SCAN+rVV10 in our DFT code relaxed, mostly from a learned potential's proposal. Each element's binding energies are tied to one measured line, so the functionals' agreement on their size shows little, and it's their changes between members that test them. The runs have a frozen core, and on our test molecules r²SCAN's 2p shifts of Al, Si, P and S were on average 6 to 7% larger than all-electron PySCF's, by up to 0.6 eV, and some metals' were off by as large a share or more. A small shift whose initial- and final-state parts nearly cancel can be off by a larger one. A member with unlike atoms of an element gives the sort that its note names. Unless the quantity names an element, that atom can be of another element from one member to the next, as the one that binds comes first. Outside metals each face has its own zero, its vacuum level, so a change of binding energy between faces includes that of their potentials, and spectra wouldn't show it as it stands. Members can differ in their site and coverage, and their own records have the known errors."], "members": [{"member": "hydroxylated monoclinic HfO₂(-111), with 2.3 terminal OH and 2.3 bridging OH per nm²", "note": "2p3/2 of Ga in GaEt3, bonded to 3 C, and to O of the surface; counted from free GaEt3's Ga bonded to 3 C; its sort is unchecked against measurements", "r²SCAN": -1.79, "HSE06": -1.79, "PBEsol": -1.82}, {"member": "amorphous HfO₂ with 6.7 OH per nm²", "note": "2p3/2 of Ga in GaEt3, bonded to 3 C, and to O of the surface; counted from free GaEt3's Ga bonded to 3 C; its sort is unchecked against measurements", "r²SCAN": -2.47, "HSE06": -2.46, "PBEsol": -2.49}], "agreement": {"margin": 0.1, "all methods": {"on_each_member's_sign": {"agree": 2, "disagree": 0}, "on_each_pair's_order": {"agree": 1, "disagree": 0}}, "HSE06 against r²SCAN": {"on_each_member's_sign": {"agree": 2, "disagree": 0}, "on_each_pair's_order": {"agree": 1, "disagree": 0}, "mean_difference": 0.005, "mean_absolute_difference_as_percent_of_the_mean_size": 0.2, "mean_absolute_difference_in_changes_between_members_as_percent_of_their_mean_size": 1.5}, "PBEsol against r²SCAN": {"on_each_member's_sign": {"agree": 2, "disagree": 0}, "on_each_pair's_order": {"agree": 1, "disagree": 0}, "mean_difference": -0.025, "mean_absolute_difference_as_percent_of_the_mean_size": 1.2, "mean_absolute_difference_in_changes_between_members_as_percent_of_their_mean_size": 1.5}}}, {"quantity": "C 1s binding energy from the clean face's vacuum level, in eV", "methods_and_checks": ["Plane-wave PAW DFT in VASP 6.6.1, as the difference of total energies with and without a core hole, corrected on a surface for the hole's periodic images. Each functional takes the same structure, which r²SCAN+rVV10 in our DFT code relaxed, mostly from a learned potential's proposal. Each element's binding energies are tied to one measured line, so the functionals' agreement on their size shows little, and it's their changes between members that test them. The runs have a frozen core, and on our test molecules r²SCAN's 2p shifts of Al, Si, P and S were on average 6 to 7% larger than all-electron PySCF's, by up to 0.6 eV, and some metals' were off by as large a share or more. A small shift whose initial- and final-state parts nearly cancel can be off by a larger one. A member with unlike atoms of an element gives the sort that its note names. Unless the quantity names an element, that atom can be of another element from one member to the next, as the one that binds comes first. Outside metals each face has its own zero, its vacuum level, so a change of binding energy between faces includes that of their potentials, and spectra wouldn't show it as it stands. Members can differ in their site and coverage, and their own records have the known errors."], "members": [{"member": "hydroxylated monoclinic HfO₂(-111), with 2.3 terminal OH and 2.3 bridging OH per nm²", "note": "1s of C in GaEt3, bonded to 2 H, C and Ga, and to Hf of the surface; its sort is unchecked against measurements", "r²SCAN": 288.29, "HSE06": 288.32, "PBEsol": 288.37}, {"member": "amorphous HfO₂ with 6.7 OH per nm²", "note": "1s of C in GaEt3, bonded to 2 H, C and Ga; its sort is unchecked against measurements", "r²SCAN": 287.47, "HSE06": 287.5, "PBEsol": 287.56}], "agreement": {"margin": 0.1, "all methods": {"on_each_member's_sign": {"agree": 2, "disagree": 0}, "on_each_pair's_order": {"agree": 1, "disagree": 0}}, "HSE06 against r²SCAN": {"on_each_member's_sign": {"agree": 2, "disagree": 0}, "on_each_pair's_order": {"agree": 1, "disagree": 0}, "mean_difference": 0.03, "mean_absolute_difference_as_percent_of_the_mean_size": 0.0, "mean_absolute_difference_in_changes_between_members_as_percent_of_their_mean_size": 0.0}, "PBEsol against r²SCAN": {"on_each_member's_sign": {"agree": 2, "disagree": 0}, "on_each_pair's_order": {"agree": 1, "disagree": 0}, "mean_difference": 0.085, "mean_absolute_difference_as_percent_of_the_mean_size": 0.0, "mean_absolute_difference_in_changes_between_members_as_percent_of_their_mean_size": 1.2}}}, {"quantity": "shift from free GaEt3's C bonded to 2 H, C and Ga, in eV", "methods_and_checks": ["Plane-wave PAW DFT in VASP 6.6.1, as the difference of total energies with and without a core hole, corrected on a surface for the hole's periodic images. Each functional takes the same structure, which r²SCAN+rVV10 in our DFT code relaxed, mostly from a learned potential's proposal. Each element's binding energies are tied to one measured line, so the functionals' agreement on their size shows little, and it's their changes between members that test them. The runs have a frozen core, and on our test molecules r²SCAN's 2p shifts of Al, Si, P and S were on average 6 to 7% larger than all-electron PySCF's, by up to 0.6 eV, and some metals' were off by as large a share or more. A small shift whose initial- and final-state parts nearly cancel can be off by a larger one. A member with unlike atoms of an element gives the sort that its note names. Unless the quantity names an element, that atom can be of another element from one member to the next, as the one that binds comes first. Outside metals each face has its own zero, its vacuum level, so a change of binding energy between faces includes that of their potentials, and spectra wouldn't show it as it stands. Members can differ in their site and coverage, and their own records have the known errors."], "members": [{"member": "hydroxylated monoclinic HfO₂(-111), with 2.3 terminal OH and 2.3 bridging OH per nm²", "note": "1s of C in GaEt3, bonded to 2 H, C and Ga, and to Hf of the surface; counted from free GaEt3's C bonded to 2 H, C and Ga; its sort is unchecked against measurements", "r²SCAN": -1.2, "HSE06": -1.19, "PBEsol": -1.24}, {"member": "amorphous HfO₂ with 6.7 OH per nm²", "note": "1s of C in GaEt3, bonded to 2 H, C and Ga; counted from free GaEt3's C bonded to 2 H, C and Ga; its sort is unchecked against measurements", "r²SCAN": -2.01, "HSE06": -2.01, "PBEsol": -2.05}], "agreement": {"margin": 0.1, "all methods": {"on_each_member's_sign": {"agree": 2, "disagree": 0}, "on_each_pair's_order": {"agree": 1, "disagree": 0}}, "HSE06 against r²SCAN": {"on_each_member's_sign": {"agree": 2, "disagree": 0}, "on_each_pair's_order": {"agree": 1, "disagree": 0}, "mean_difference": 0.005, "mean_absolute_difference_as_percent_of_the_mean_size": 0.3, "mean_absolute_difference_in_changes_between_members_as_percent_of_their_mean_size": 1.2}, "PBEsol against r²SCAN": {"on_each_member's_sign": {"agree": 2, "disagree": 0}, "on_each_pair's_order": {"agree": 1, "disagree": 0}, "mean_difference": -0.04, "mean_absolute_difference_as_percent_of_the_mean_size": 2.5, "mean_absolute_difference_in_changes_between_members_as_percent_of_their_mean_size": 0.0}}}, {"quantity": "shift from free GaEt3's C bonded to 3 H and C, in eV", "methods_and_checks": ["Plane-wave PAW DFT in VASP 6.6.1, as the difference of total energies with and without a core hole, corrected on a surface for the hole's periodic images. Each functional takes the same structure, which r²SCAN+rVV10 in our DFT code relaxed, mostly from a learned potential's proposal. Each element's binding energies are tied to one measured line, so the functionals' agreement on their size shows little, and it's their changes between members that test them. The runs have a frozen core, and on our test molecules r²SCAN's 2p shifts of Al, Si, P and S were on average 6 to 7% larger than all-electron PySCF's, by up to 0.6 eV, and some metals' were off by as large a share or more. A small shift whose initial- and final-state parts nearly cancel can be off by a larger one. A member with unlike atoms of an element gives the sort that its note names. Unless the quantity names an element, that atom can be of another element from one member to the next, as the one that binds comes first. Outside metals each face has its own zero, its vacuum level, so a change of binding energy between faces includes that of their potentials, and spectra wouldn't show it as it stands. Members can differ in their site and coverage, and their own records have the known errors."], "members": [{"member": "hydroxylated monoclinic HfO₂(-111), with 2.3 terminal OH and 2.3 bridging OH per nm²", "note": "1s of C in GaEt3, bonded to 3 H and C; counted from free GaEt3's C bonded to 3 H and C; its sort is unchecked against measurements", "r²SCAN": -0.88, "HSE06": -0.88, "PBEsol": -0.92}, {"member": "amorphous HfO₂ with 6.7 OH per nm²", "note": "1s of C in GaEt3, bonded to 3 H and C; counted from free GaEt3's C bonded to 3 H and C; its sort is unchecked against measurements", "r²SCAN": -1.51, "HSE06": -1.5, "PBEsol": -1.54}], "agreement": {"margin": 0.1, "all methods": {"on_each_member's_sign": {"agree": 2, "disagree": 0}, "on_each_pair's_order": {"agree": 1, "disagree": 0}}, "HSE06 against r²SCAN": {"on_each_member's_sign": {"agree": 2, "disagree": 0}, "on_each_pair's_order": {"agree": 1, "disagree": 0}, "mean_difference": 0.005, "mean_absolute_difference_as_percent_of_the_mean_size": 0.4, "mean_absolute_difference_in_changes_between_members_as_percent_of_their_mean_size": 1.6}, "PBEsol against r²SCAN": {"on_each_member's_sign": {"agree": 2, "disagree": 0}, "on_each_pair's_order": {"agree": 1, "disagree": 0}, "mean_difference": -0.035, "mean_absolute_difference_as_percent_of_the_mean_size": 2.9, "mean_absolute_difference_in_changes_between_members_as_percent_of_their_mean_size": 1.6}}}, {"quantity": "shift from the substrate's own line, of a surface atom that the species has changed, in eV", "methods_and_checks": ["Plane-wave PAW DFT in VASP 6.6.1, as the difference of total energies with and without a core hole, corrected on a surface for the hole's periodic images. Each functional takes the same structure, which r²SCAN+rVV10 in our DFT code relaxed, mostly from a learned potential's proposal. Each element's binding energies are tied to one measured line, so the functionals' agreement on their size shows little, and it's their changes between members that test them. The runs have a frozen core, and on our test molecules r²SCAN's 2p shifts of Al, Si, P and S were on average 6 to 7% larger than all-electron PySCF's, by up to 0.6 eV, and some metals' were off by as large a share or more. A small shift whose initial- and final-state parts nearly cancel can be off by a larger one. A member with unlike atoms of an element gives the sort that its note names. Unless the quantity names an element, that atom can be of another element from one member to the next, as the one that binds comes first. Outside metals each face has its own zero, its vacuum level, so a change of binding energy between faces includes that of their potentials, and spectra wouldn't show it as it stands. Members can differ in their site and coverage, and their own records have the known errors."], "members": [{"member": "hydroxylated monoclinic HfO₂(-111), with 2.3 terminal OH and 2.3 bridging OH per nm²", "note": "4f7/2 of surface Hf bonded to 6 O, and to C of the species; its sort is unchecked against measurements", "r²SCAN": 0.14, "HSE06": 0.17, "PBEsol": 0.12}, {"member": "amorphous HfO₂ with 6.7 OH per nm²", "note": "1s of surface O bonded to H and Hf, and to Ga of the species; its sort is unchecked against measurements", "r²SCAN": 1.28, "HSE06": 1.25, "PBEsol": 1.11}], "agreement": {"margin": 0.1, "all methods": {"on_each_member's_sign": {"agree": 2, "disagree": 0}, "on_each_pair's_order": {"agree": 1, "disagree": 0}}, "HSE06 against r²SCAN": {"on_each_member's_sign": {"agree": 2, "disagree": 0}, "on_each_pair's_order": {"agree": 1, "disagree": 0}, "mean_difference": 0.0, "mean_absolute_difference_as_percent_of_the_mean_size": 4.2, "mean_absolute_difference_in_changes_between_members_as_percent_of_their_mean_size": 5.3}, "PBEsol against r²SCAN": {"on_each_member's_sign": {"agree": 2, "disagree": 0}, "on_each_pair's_order": {"agree": 1, "disagree": 0}, "mean_difference": -0.095, "mean_absolute_difference_as_percent_of_the_mean_size": 13.4, "mean_absolute_difference_in_changes_between_members_as_percent_of_their_mean_size": 13.2}}}]}